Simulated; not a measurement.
{"formula": "BaCu2Se2", "space_group": "Pnma", "property": "point defect", "of": {"defect": "F on Se's site", "site": ["Se", "4c", 0.341, 0.25, 0.4608]}, "method": {"name": "r²SCAN supercell at one k-point, searched from several starting structures in PBEsol, corrected for its size, and set against HSE06's band edges", "program": "VASP 6.6.1, with our DFT code for the band edges and the permittivity, and pydefect 0.10.1 for the correction"}, "notes": ["F₂ is taken as no richer than at 1000 K and 1 bar, and all else is at 0 K.", "Only the nearest neighbours are listed, so longer bonds may be left out.", "The remaining notes are on the crystal's structure and ground state.", "r²SCAN puts Cu's and Ag's filled d levels too high, so such a compound's gap is typically 0.6 to 1.1 eV too narrow, and can close."], "structure": {"cell": {"a": 9.576, "b": 4.198, "c": 10.783}, "sites": [["Ba", "4c", 0.2414, 0.25, 0.1772], ["Cu", "4c", 0.0555, 0.25, 0.8885], ["Cu", "4c", 0.0783, 0.25, 0.4572], ["Se", "4c", 0.341, 0.25, 0.4608], ["Se", "4c", 0.4788, 0.25, 0.8309]], "relaxed_in": "r²SCAN", "starting_structure": "a measured one from the Crystallography Open Database"}, "values": {"host_band_gap_eV": 1.69, "stable_charges": [1, -1], "transition_levels": [{"charges": "+1/-1", "above_valence_band_eV": 1.31, "below_conduction_band_eV": 0.37}], "formation_energy_with_fermi_level_at_valence_band_top_eV": {"+1": 1.58, "0": 3.03, "-1": 4.2}, "formation_energy_with_fermi_level_in_mid_gap_eV": 2.42, "growth_for_these_energies": {"favours_the_defect": "most", "chemical_potentials_from_elements_at_0_K_eV": {"F": -4.23, "Se": -0.48}, "in_equilibrium_with": ["elemental Cu", "solid BaSe from the Materials Project", "solid Cu₃Se₂ from the Materials Project", "solid BaCuSeF from the Materials Project"]}, "capture_of_a_carrier": {"charge_before": -1, "captures": "hole", "zero_phonon_line_eV": 1.18, "relaxation_energy_eV": 0.35, "mean_phonon_energy_meV": 18, "huang_rhys_factor": 19.7, "classical_barrier_to_nonradiative_capture_eV": 0.48, "emission_peak_if_radiative_eV": 0.82, "emission_width_at_300_K_eV": 0.32}}, "ground_state": {"method": "r²SCAN", "program": "our DFT code", "energy_above_hull_meV_per_atom": 1, "magnetic_order": "none"}, "notes_on_the_results": {"notes": ["Charges from +1 to −1 were calculated, in a supercell of 60 atoms whose images lie 9.6 Å apart. There, at one mean-value k-point, away from Γ, VASP relaxed 13 defect structures with PBEsol, and then, with r²SCAN, the best at each charge that the defect held. A relaxation stops, often at its first step in the second functional, once it is predicted to gain under 4 meV more in the first or 8 meV in the second, and that gain is counted. One that runs out of steps may have up to 50 meV left. The size correction (after Kumagai and Oba) uses a static permittivity of 15.8 to 17.5 by axis. Of two sites it is on the one that is lowest at a charge of +1, by 0.48 eV in PBEsol. Its other charges were started only there, and on another site its levels may differ.", "Aligned by the mean electrostatic potential, HSE06's valence-band top lies 0.58 eV below r²SCAN's, and its conduction-band bottom 0.12 eV above r²SCAN's, whose gap is 0.98 eV with the supercell's settings. Unless it is said below, a deep level stays put while those edges move, so its depth changes by that edge's shift.", "The level (+1/−1) takes more than one electron at once (negative U), and there the charge 0 lies 0.14 eV higher.", "At a charge of +1, it has 1 Cu at 2.22 Å and 2 Ba at 2.63 Å, where Se had 4 Cu at 2.45 to 2.62 Å and 3 Ba at 3.20 to 3.24 Å (of which 1 Ba is now 3.46 Å away and 3 Cu are now 3.23 to 3.41 Å away), and lies 0.8 Å off the site. At a charge of −1, it has 2 Cu at 2.17 to 2.29 Å and 2 Ba at 2.51 Å, where Se had 4 Cu at 2.45 to 2.62 Å and 3 Ba at 3.20 to 3.24 Å (of which 1 Ba is now 3.77 Å away and 2 Cu are now 3.44 Å away), and lies 1.3 Å off the site, and one Cu atom has moved 1.8 Å towards the defect's site.", "At a charge of −1 the defect can capture a hole from the valence-band top, which frees 1.18 eV. The atoms then move, by 4.4 amu^½ Å in mass-weighted distance, and give 0.35 eV to phonons, so the emission peaks at 0.82 eV. Of that relaxation, 0.08 eV is the correction for the cell's size, mostly for the ions' polarisation beyond it. The motion and its forces are only those within the cell. By the forces that set off that motion, the phonons' mean energy is 18 meV, and so the Huang–Rhys factor is 20. That makes the band 0.19 eV wide at half its height in the cold, and 0.32 eV at 300 K. The two states' parabolas cross 0.48 eV up, which is the classical barrier to capture without light. Any error in HSE06's gap passes into these energies. This capture is at the level (0/−1), 1.18 eV above the valence-band top and 0.51 eV below the conduction-band bottom. That isn't among the levels above, since the state at a charge of 0 misses being stable by 0.14 eV where it comes nearest. In that state, with one unpaired electron and 43% of the atoms' spin on three Cu and one Se, it has 2 Cu at 2.23 to 2.28 Å and 2 Ba at 2.56 Å, where Se had 4 Cu at 2.45 to 2.62 Å and 3 Ba at 3.20 to 3.24 Å (of which 1 Ba is now 3.69 Å away and 2 Cu are now 3.29 Å away), and lies 1.1 Å off the site, and one Cu atom has moved 1.4 Å towards the defect's site. Stiff modes rule the phonons' mean energy, so the Huang–Rhys factor is a lower bound. In our tests in GaN, this method's emission peaks were 0.15 to 0.9 eV too low.", "The remaining notes are on the crystal's structure and ground state.", "An estimate puts this formula's other structure higher. It rests on a stored DFT result in our DFT code's r²SCAN+D3, shifted by a fit to the scale of our DFT code's r²SCAN. Only the shift depends on a structure that a learned potential relaxed."], "on_the_method": {"known_error": "Twenty donors' levels were 0.15 eV from measured ones on average, but the seven deeper than 0.1 eV were 0.4 off and the worst 1.4; formation energies were 0.5 eV off for Schottky and Frenkel pairs, nearly all in halides, and a like calculation of neutral oxygen vacancies was 0.8 eV off."}}, "run_times": {"this_property": ["Our DFT code, r²SCAN single point (20 atoms, 24 k-points): 17 s on 4 vCPUs (AMD EPYC).", "Our DFT code, HSE06 single point (20 atoms, 63 k-points): 2.5 min on 32 vCPUs (AMD EPYC).", "Our DFT code, r²SCAN single point with band energies (20 atoms, 63 k-points, bands at 4 k-points): 33 s on 4 vCPUs (AMD EPYC).", "Our DFT code, r²SCAN DFPT Γ-point phonons, permittivity and Born charges with their ground state (20 atoms, 60 k-points, 220-point k-mesh for the density and further k-points of its own for the field's response): 11 min on 16 vCPUs (AMD EPYC).", "pydefect, finite-size charge corrections, 13 runs: 2 to 3 s each on 4 vCPUs (Intel Xeon), summing to 27 s.", "Its runs, timed or not, include those on the perfect crystal, and any on an element, but not those behind its hull of competing phases."]}}